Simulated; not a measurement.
{"series": "SiCl* + H* → HCl* + Si* on tetragonal WSi₂(112)", "what_changes": "the layer that covers the face", "about": "These values are gathered from the members' own records, and the series may have further members that aren't given here. A pair of members is compared in the methods that have both. The methods disagree on it if two put it in opposite orders, each by more than any stated margin, and it's otherwise too close to tell if one is within that margin. Signs are counted likewise. A percentage is null where the mean size is within the margin. Agreement between methods doesn't show that they're right.", "quantities": [{"quantity": "the top above the reactants, in eV", "methods_and_checks": ["Plane-wave PAW DFT. rev-vdW-DF2 made the structures and vibrations, from starts that learned potentials proposed, and r²SCAN+rVV10, optB88-vdW and RPBE are single points on those structures. optB88-vdW is close kin to rev-vdW-DF2, so their agreement shows little. RPBE has no dispersion, so it binds large fragments too weakly, to the slab and to each other. A star marks what is adsorbed. Energies are electronic, with no zero-point energy unless they say so. PET-MAD ran with D3 dispersion. A covered cell keeps its whole layer, and no barrier to getting through that is counted. Against 15 barriers of small molecules on Ru, Rh, Ir and NiAl, derived from measurements (three are those of functionals that match molecular beams, one of them RPBE), the mean absolute error was 0.41 eV (46% of the mean size) in rev-vdW-DF2, 0.50 (55%) in r²SCAN+rVV10, 0.35 (39%) in optB88-vdW and 0.16 (18%) in RPBE. On average rev-vdW-DF2 put the 7 from the gas 0.56 eV (77%) too low, the 5 splittings on the surface 0.29 eV (31%) too low and the 3 recombinations 0.28 eV (22%) too high. In rev-vdW-DF2, 29 differences between them of over 0.2 eV (0.87 on average) were 58% off, and 86% had the right sign. So rev-vdW-DF2 missed our pass mark (0.2 eV and 25%, with differences under 50% off and 85% right in sign). RPBE met it. Trends between faces are barely tested. No measured case had a halogen, a precursor or a large ligand, or was on Mo or a silicide. That check is of clean faces. Among spectators only two values were checked, water's binding among O on Ru and CO's barrier to burning among O on Rh (with 0.44 of a layer, against the measured 0.5), and the mean absolute error was 0.18 eV (20% of the mean size) in rev-vdW-DF2, 0.33 (37%) in r²SCAN+rVV10, 0.18 (21%) in optB88-vdW and 0.27 (30%) in RPBE. These are too few for a pass."], "members": [{"member": "none", "rev-vdW-DF2": 1.53, "r²SCAN+rVV10": 1.88, "optB88-vdW": 1.62, "RPBE": 1.54}, {"member": "O*, 18 in the cell, or 14.5 a nm²", "note": "Its own record lists doubts. ", "rev-vdW-DF2": 2.51, "r²SCAN+rVV10": 3.06, "optB88-vdW": 2.21, "RPBE": 2.57}], "agreement": {"margin": 0.05, "all methods but RPBE": {"on_each_member's_sign": {"agree": 2, "disagree": 0}, "on_each_pair's_order": {"agree": 1, "disagree": 0}}, "all methods": {"on_each_member's_sign": {"agree": 2, "disagree": 0}, "on_each_pair's_order": {"agree": 1, "disagree": 0}}, "r²SCAN+rVV10 against rev-vdW-DF2": {"on_each_member's_sign": {"agree": 2, "disagree": 0}, "on_each_pair's_order": {"agree": 1, "disagree": 0}, "mean_difference": 0.45, "mean_absolute_difference_as_percent_of_the_mean_size": 22.3, "mean_absolute_difference_in_changes_between_members_as_percent_of_their_mean_size": 20.4}, "optB88-vdW against rev-vdW-DF2": {"on_each_member's_sign": {"agree": 2, "disagree": 0}, "on_each_pair's_order": {"agree": 1, "disagree": 0}, "mean_difference": -0.105, "mean_absolute_difference_as_percent_of_the_mean_size": 9.7, "mean_absolute_difference_in_changes_between_members_as_percent_of_their_mean_size": 39.8}, "RPBE against rev-vdW-DF2": {"on_each_member's_sign": {"agree": 2, "disagree": 0}, "on_each_pair's_order": {"agree": 1, "disagree": 0}, "mean_difference": 0.035, "mean_absolute_difference_as_percent_of_the_mean_size": 1.7, "mean_absolute_difference_in_changes_between_members_as_percent_of_their_mean_size": 5.1}}}]}